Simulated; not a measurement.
{"formula": "C40H24F4N2O8Rh2", "space_group": "P-1", "property": "Bader charges", "method": {"name": "r²SCAN+rVV10, with Bader's analysis of the density", "program": "our DFT code", "known_error": "In our tests on over 100 crystals, our DFT code's and VASP's mean charges of an element differed by 0.01 e in the median, and by about 0.3 e at most, in perchlorates, where our DFT code's match a calculation with all the electrons."}, "notes": ["Sites are numbered by element in the order of the structure's list, and are given only where an element's atoms differ by 0.05 e or more.", "A Bader charge is not an oxidation state: in a salt it's usually smaller, and in an alloy it also counts how the atoms share the space.", "Our own script averages the atoms' charges, and gives any maximum of the density on a bond between two like atoms of a non-metal or metalloid to those atoms."], "caution": "The crystal's structure or ground state is in some doubt; see the notes after the results.", "structure": {"cell": {"a": 9.747, "b": 10.83, "c": 11.181, "alpha": 66.22, "beta": 66.35, "gamma": 65.05}, "sites": [["N", "2i", 0.1508, 0.4694, 0.0141], ["H", "2i", 0.0143, 0.8496, 0.1302], ["H", "2i", 0.0999, 0.4497, 0.5734], ["H", "2i", 0.1458, 0.9165, 0.8149], ["H", "2i", 0.1405, 0.4847, 0.2446], ["H", "2i", 0.2483, 0.0736, 0.6635], ["H", "2i", 0.276, 0.1501, 0.1417], ["H", "2i", 0.2606, 0.2276, 0.4252], ["H", "2i", 0.2964, 0.7456, 0.6154], ["H", "2i", 0.3631, 0.3826, 0.6041], ["H", "2i", 0.3058, 0.9053, 0.3775], ["H", "2i", 0.3856, 0.3854, 0.814], ["H", "2i", 0.4357, 0.9198, 0.0835], ["Rh", "2i", 0.3818, 0.4826, 0.0085], ["C", "2i", 0.0189, 0.9574, 0.8341], ["C", "2i", 0.0171, 0.5095, 0.1105], ["C", "2i", 0.0257, 0.5136, 0.2325], ["C", "2i", 0.0585, 0.1221, 0.1697], ["C", "2i", 0.0703, 0.9153, 0.1338], ["C", "2i", 0.1082, 0.4504, 0.667], ["C", "2i", 0.1357, 0.4573, 0.9048], ["C", "2i", 0.2209, 0.0829, 0.1392], ["C", "2i", 0.2581, 0.4127, 0.6841], ["C", "2i", 0.2343, 0.8711, 0.1042], ["C", "2i", 0.2716, 0.4146, 0.8002], ["C", "2i", 0.3085, 0.9556, 0.1065], ["C", "2i", 0.3473, 0.113, 0.6011], ["C", "2i", 0.33, 0.7357, 0.0687], ["C", "2i", 0.3544, 0.1991, 0.4692], ["C", "2i", 0.3948, 0.7865, 0.5539], ["C", "2i", 0.3994, 0.8745, 0.4224], ["C", "2i", 0.4713, 0.077, 0.6522], ["C", "2i", 0.4828, 0.25, 0.391], ["C", "2i", 0.4886, 0.3416, 0.2499], ["O", "2i", 0.257, 0.6659, 0.063], ["O", "2i", 0.3794, 0.3617, 0.2032], ["O", "2i", 0.3984, 0.6065, 0.8135], ["O", "2i", 0.4781, 0.6992, 0.0467], ["F", "2i", 0.0292, 0.7573, 0.7943], ["F", "2i", 0.465, 0.9911, 0.7797]], "relaxed_in": "r²SCAN+rVV10", "starting_structure": "a measured one from the Crystallography Open Database"}, "values": {"mean_charges_e": {"N": -1.24, "H": 0.09, "Rh": 1.1, "C": 0.26, "O": -1.17, "F": -0.69}, "charges_of_unlike_sites_e": {"H1": 0.09, "H2": 0.04, "H3": 0.08, "H4": 0.11, "H5": 0.08, "H6": 0.11, "H7": 0.09, "H8": 0.11, "H9": 0.06, "H10": 0.08, "H11": 0.11, "H12": 0.09, "C1": 0.01, "C2": 0.54, "C3": -0.02, "C4": 0.47, "C5": -0.02, "C6": -0.04, "C7": 0.53, "C8": 0.01, "C9": -0.03, "C10": -0.01, "C11": -0.01, "C12": -0.02, "C13": 0.02, "C14": 1.65, "C15": -0.02, "C16": -0.03, "C17": 0.01, "C18": 0.48, "C19": -0.02, "C20": 1.66}, "mean_basin_volumes_Å3": {"N": 12.9, "H": 6.5, "Rh": 13.1, "C": 10.3, "O": 14.7, "F": 16.0}}, "ground_state": {"method": "r²SCAN+rVV10", "program": "our DFT code", "energy_above_hull_meV_per_atom": 264, "magnetic_order": "none"}, "notes_on_the_results": {"notes": ["The basins leave out 15% of the cell, where the density is under 0.001 electrons per bohr³.", "The remaining notes are on the crystal's structure and ground state.", "In our tests on compounds of Rh, Ir, Pd, Pt or Au with oxygen or a halogen, so narrow a gap in r²SCAN+rVV10 was typically 45 to 65% narrower than HSE06's, which may itself be too wide."]}, "run_times": {"this_property": ["Our DFT code, r²SCAN+rVV10 single point with Bader charges (80 atoms, 48 k-points): 77 s on 16 vCPUs (AMD EPYC)."]}}